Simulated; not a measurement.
{"material": "amorphous In₅₉Zn₄₁ oxide", "family": "amorphous oxide semiconductors", "design": {"base": "Zn", "second": "In", "second_percent": 59, "third": null, "third_percent": 0, "fourth": null, "fourth_percent": 0}, "nominal_atomic_percent": {"In": 25.71, "O": 56.43, "Zn": 17.86}, "method": "One cell of this glass, which learned potentials quenched from the melt and DFT then relaxed. One cell's values scatter about the glass's. Springs kept the hot anions from pairing. So fast a quench leaves more disorder than a real glass has, and the composition may really crystallise or unmix. VASP then calculated the cells in r²SCAN+rVV10 at one k-point, without spin. A cell counts as relaxed if no force is over 0.15 eV/Å. A learned potential proposes how the ions follow a strain or a field, and directions in which it slides are pinned. That can leave one cell's modulus a fifth too high. The moduli are Voigt's averages, an upper bound. Neighbours are counted within 1.32 times the cation's usual distance to its three nearest anions, and their means are over the cations. The mean bond length averages each kind of bond's median. The formation energy is from the elements' crystals and molecules, whose runs had their own cutoff and k-meshes, with no correction. The electrons' responses are plain r²SCAN's. ε∞ is from our DFT code, by perturbation theory on a 3×3×3 mesh, with the cells as VASP had relaxed them. The ions' part of κ is VASP's, with Born charges from a finite field at one k-point. The spectrum is VASP's, of independent electrons on a 3×3×3 mesh, with the empty bands raised by HSE06's shift. Tauc's line is fitted where α is 30,000 to 200,000 per cm, and no gap is given where it ends well below the cells' lowest transitions. The index is at 633 nm, from our DFT code's ε∞, with that spectrum's dispersion.", "check_against_measurements": {"summary": "Against measurements on dense films and bulk glasses of oxides and oxynitrides, this method's mean error, and its root-mean-square error in a change, were: density 1% low and 5% (45 cases); Young's modulus 18% low and 21% (29 cases); index 1% high and 3% (34 cases); dielectric constant κ 3% low and 37% (76 cases); Tauc gap 13% low and 23% (31 cases, and 1 with no value). Over amorphous materials of all sorts, they were 1% high and 2% for 50 bond lengths, and 1% high and 13% for 53 coordination numbers. No formation energy or thermal conductivity was compared. Those cases had ε∞ from VASP's finite field at one k-point, so the index and κ with our DFT code's ε∞ haven't been compared with measurements.", "properties": {"density": {"bar": "met", "least_change_taken_as_resolved": "12%"}, "Young's modulus": {"bar": "missed, with an error in a change of 21% (23% among films), against a bar of 11% and 64% for predicting no change", "least_change_taken_as_resolved": "26%"}, "refractive index": {"bar": "missed, with an error in a change of 4.1% among films, against a bar of 3.5% and 19% for predicting no change", "least_change_taken_as_resolved": "7%"}, "dielectric constant κ": {"bar": "missed, with an error in a change of 37% (45% among films), against a bar of 15% and 90% for predicting no change", "least_change_taken_as_resolved": "57%"}, "mean bond length": {"bar": "missed, with an error in a change of 2.7% among films, against a bar of 2% and 22% for predicting no change", "least_change_taken_as_resolved": "4%"}, "mean coordination number": {"bar": "missed, with an error in a change of 13% (15% among films), against a bar of 10% and 69% for predicting no change", "least_change_taken_as_resolved": "17%"}}}, "atoms_in_the_cell": {"In": 26, "O": 57, "Zn": 18}, "density_g_per_cm3": 6.378, "youngs_modulus_gpa": 90.006, "mean_coordination": 4.909, "mean_bond_length_angstrom": 2.095, "formation_energy_ev_per_atom": -1.671, "static_dielectric_constant": 14.465, "refractive_index": 2.248, "bulk_modulus_gpa": 110.243, "shear_modulus_gpa": 32.995, "electronic_dielectric_constant": 4.573, "hse06_gap_between_levels_at_gamma_ev": 2.029, "failures": [], "structure_from_the_learned_potential": {"cubic_cell_side_angstrom": 11.009, "positions_angstrom": {"In": [[8.262, 6.396, 7.842], [4.079, 10.875, 0.509], [10.807, 4.281, 9.554], [5.886, 5.67, 10.801], [6.117, 4.373, 4.945], [1.009, 7.114, 3.78], [4.31, 1.194, 6.288], [0.443, 1.48, 6.233], [5.792, 10.171, 3.896], [7.241, 3.071, 7.819], [7.804, 1.732, 4.03], [9.859, 0.924, 9.315], [7.782, 10.472, 6.986], [9.454, 9.188, 2.339], [9.212, 7.235, 10.792], [8.735, 5.221, 2.312], [2.138, 6.889, 7.389], [2.257, 2.974, 0.707], [0.303, 3.265, 3.496], [7.312, 0.373, 0.757], [1.853, 10.773, 3.036], [3.578, 7.686, 0.748], [8.373, 7.539, 4.853], [4.233, 9.733, 8.515], [3.988, 2.269, 3.33], [2.834, 4.154, 5.82]], "O": [[7.126, 4.524, 1.106], [4.749, 9.028, 10.476], [10.989, 7.833, 0.813], [7.208, 6.944, 9.751], [10.852, 10.212, 9.765], [2.913, 1.19, 1.766], [9.109, 3.366, 3.416], [1.608, 5.995, 5.475], [0.336, 2.291, 8.895], [8.339, 1.215, 8.005], [5.736, 10.254, 1.808], [4.45, 5.53, 4.44], [0.978, 8.509, 7.075], [4.941, 8.439, 4.545], [2.558, 9.489, 1.216], [0.948, 5.333, 8.192], [9.633, 5.1, 0.185], [7.991, 9.445, 0.268], [9.356, 5.947, 5.996], [3.4, 10.471, 6.789], [10.855, 5.462, 2.938], [7.607, 3.077, 5.717], [9.834, 7.332, 8.863], [0.35, 2.675, 1.485], [8.117, 8.396, 6.711], [0.709, 1.156, 4.171], [4.019, 3.777, 1.645], [0.002, 10.524, 1.84], [6.119, 2.635, 3.195], [2.343, 3.655, 3.795], [2.342, 6.614, 2.177], [7.593, 8.977, 3.483], [3.969, 0.351, 4.198], [5.507, 1.892, 7.806], [5.42, 7.028, 1.59], [3.969, 7.906, 7.372], [6.341, 3.84, 9.692], [10.89, 3.444, 5.671], [3.958, 6.22, 10.284], [8.534, 0.504, 2.496], [5.615, 1.47, 0.229], [10.297, 10.778, 6.632], [3.209, 0.225, 9.613], [8.813, 1.765, 10.978], [6.323, 9.977, 8.399], [3.519, 5.184, 7.51], [8.478, 7.259, 1.729], [10.26, 8.305, 4.152], [1.817, 9.081, 4.36], [6.579, 5.375, 6.93], [3.195, 2.992, 9.84], [4.534, 3.005, 5.314], [1.431, 4.766, 10.856], [2.345, 2.187, 6.818], [8.869, 4.301, 8.595], [7.32, 5.895, 3.943], [6.838, 0.314, 5.297]], "Zn": [[4.99, 2.334, 9.569], [10.713, 8.954, 8.36], [0.794, 9.542, 0.295], [0.621, 5.962, 1.122], [0.199, 9.441, 5.551], [8.188, 3.709, 10.585], [10.112, 1.267, 1.561], [3.368, 5.15, 2.866], [3.427, 9.032, 5.536], [6.681, 8.831, 9.849], [2.874, 4.87, 9.394], [9.082, 4.197, 5.258], [0.058, 5.24, 6.51], [2.226, 1.658, 8.758], [5.854, 3.108, 1.32], [5.506, 6.914, 3.57], [6.783, 8.427, 1.647], [5.065, 6.381, 7.257]]}}, "structure_relaxed_by_dft": {"cubic_cell_side_angstrom": 10.973, "positions_angstrom": {"In": [[8.236, 6.388, 7.821], [4.068, 10.835, 0.507], [10.78, 4.262, 9.527], [5.847, 5.645, 10.774], [6.099, 4.333, 4.909], [0.997, 7.09, 3.767], [4.296, 1.178, 6.257], [0.412, 1.492, 6.26], [5.764, 10.13, 3.882], [7.204, 3.087, 7.783], [7.794, 1.703, 4.023], [9.813, 0.931, 9.291], [7.745, 10.44, 6.979], [9.425, 9.174, 2.349], [9.193, 7.253, 10.755], [8.716, 5.206, 2.293], [2.144, 6.871, 7.37], [2.262, 2.968, 0.708], [0.296, 3.25, 3.49], [7.295, 0.361, 0.739], [1.855, 10.745, 3.044], [3.557, 7.658, 0.753], [8.334, 7.514, 4.843], [4.21, 9.694, 8.486], [3.982, 2.256, 3.303], [2.821, 4.134, 5.792]], "O": [[7.109, 4.517, 1.104], [4.731, 8.988, 10.445], [10.968, 7.82, 0.823], [7.188, 6.902, 9.724], [10.837, 10.206, 9.743], [2.902, 1.19, 1.75], [9.079, 3.334, 3.385], [1.613, 5.98, 5.46], [0.325, 2.282, 8.805], [8.299, 1.231, 7.98], [5.723, 10.212, 1.796], [4.431, 5.501, 4.44], [1.013, 8.507, 7.055], [4.921, 8.4, 4.534], [2.563, 9.46, 1.239], [0.942, 5.342, 8.182], [9.619, 5.111, 0.181], [7.991, 9.406, 0.246], [9.325, 5.941, 5.981], [3.372, 10.433, 6.766], [10.815, 5.437, 2.94], [7.596, 3.05, 5.692], [9.797, 7.359, 8.82], [0.356, 2.669, 1.473], [8.021, 8.357, 6.697], [0.694, 1.145, 4.195], [4.033, 3.776, 1.625], [0.012, 10.494, 1.851], [6.111, 2.607, 3.182], [2.334, 3.634, 3.761], [2.333, 6.599, 2.174], [7.558, 8.95, 3.485], [3.937, 0.331, 4.167], [5.484, 1.89, 7.767], [5.397, 6.993, 1.586], [3.981, 7.874, 7.354], [6.301, 3.836, 9.655], [10.846, 3.442, 5.653], [3.931, 6.214, 10.238], [8.508, 0.471, 2.487], [5.599, 1.45, 0.218], [10.24, 10.723, 6.646], [3.172, 0.202, 9.589], [8.779, 1.774, 10.95], [6.294, 9.975, 8.395], [3.516, 5.153, 7.478], [8.457, 7.243, 1.734], [10.216, 8.277, 4.151], [1.804, 9.043, 4.335], [6.577, 5.326, 6.907], [3.179, 2.969, 9.805], [4.518, 2.982, 5.283], [1.434, 4.741, 10.823], [2.336, 2.182, 6.785], [8.845, 4.294, 8.573], [7.304, 5.852, 3.931], [6.792, 0.312, 5.29]], "Zn": [[4.971, 2.316, 9.532], [10.671, 8.983, 8.301], [0.814, 9.528, 0.299], [0.616, 5.941, 1.111], [0.206, 9.419, 5.528], [8.156, 3.714, 10.538], [10.081, 1.265, 1.56], [3.36, 5.137, 2.85], [3.401, 8.982, 5.521], [6.651, 8.778, 9.807], [2.869, 4.845, 9.35], [9.039, 4.207, 5.213], [0.057, 5.229, 6.495], [2.224, 1.639, 8.718], [5.863, 3.081, 1.305], [5.493, 6.879, 3.563], [6.76, 8.393, 1.639], [5.062, 6.337, 7.238]]}}, "run_times": ["melt and quench on the learned potential PET-MAD-S 1.6, 6 runs (101 atoms): 1,981 to 3,466 s each on 16 vCPUs (AMD EPYC, Intel Xeon).", "r²SCAN response to a field in our DFT code, 4 runs (101 atoms): 31 to 36 s each on one H100."]}